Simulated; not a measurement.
{"material": "NiSb on BeTe(110)", "family": "semiconductors under one contact", "design": {"semiconductor": "BeTe", "face": "(110)", "contact": "NiSb"}, "name": "NiSb on BeTe(110)", "semiconductor": "BeTe", "semiconductor_face": "(110)", "contact": "NiSb", "contact_structure": "NiAs type", "contact_space_group": "P6_3/mmc", "spin": "none, so any magnetic order is left out", "terminating_element": null, "segregated_element": null, "method": "Periodic cells of alternating semiconductor and contact, each with two interfaces and its own orientation of the contact, which takes the strain. The learned potential PET-MAD chose each cell's endings and arrangement. Our DFT code then relaxed all but the semiconductor's middle in r²SCAN (PAW, 480 eV). A barrier joins r²SCAN's Fermi level to the bulk's HSE06 band edges through the electrostatic potential in that middle, with spin–orbit coupling in the valence edge. It and the interface energy are means of the cell's two interfaces. The interface energy is against the bulk semiconductor and the strained contact, whose strain energy is the learned potential's, at the chemical potentials given, which are in the middle of any range that is left free, and against the pure element for any added atoms. That with no reservoir has each cell at the potentials that favour it least, of those that the two crystals allow. A relaxation has settled once its forces are under 0.12 eV/Å and the next step promises under 0.03 eV, or once they are under 0.35 eV/Å and two steps have gained under 0.03 eV.", "check_against_measurements": {"summary": "The calculated electron barriers were compared with 84 published values, for cleanly laid metals and a few silicides on 16 semiconductors, and their difference between two semiconductors under one contact was 0.42 eV off (root mean square), or 0.38 eV without two partly finished cases. Diamond, SiC, GaN and ZnO were then set aside, as their barriers had been 0.6 to 1.2 eV off in separate checks of changing the contact, and on the other eleven it was 0.30 eV off, against 0.58 eV for predicting none, with barriers that were 0.16 eV too low on average, and nearly 0.4 eV on ZnS, ZnTe and CdTe. The difference between two contacts on one III–V crystal was worse than predicting none, and so was that between two nitrides or other such compounds on Si or Ge. On Ge, counting a later comparison, six of the seven contacts that were calculated under 0.35 eV measure 0.49 to 0.60. The ordered alloys, InAs, GaSb, AlSb, AlP, BP, BAs, BeTe, CdSe, the polar faces of CdS, compound contacts on any of these but Si and Ge, hole barriers, interface energies and the effect of changing the face are unchecked.", "properties": {"electron barrier": {"bar": "missed, with an error in a change of 0.42 eV, against a bar of 0.40 and 1.50 for predicting no change, once two partly finished cases are counted", "least_change_taken_as_resolved": "0.45 eV"}}, "failed": {"a barrier's change between two contacts on one III–V crystal": "an error in a change of 0.22 eV, against a bar of 0.40 and 0.17 for predicting no change", "a barrier's change between two nitrides or other such compounds on Si or Ge": "an error in a change of 0.36 eV, against a bar of 0.40 and 0.26 for predicting no change"}}, "notes": ["with one cell, the barrier is that of the arrangement found, and another search could give a different one", "every interface is clean and at 0 K; the search lets the outer 3 to 4 Å of each crystal mix, which for a reactive metal can take up most or all of the contact, as that may be only 11 Å thick", "the search is short and can miss the lowest arrangement, and the barriers have no image lowering or band bending", "the k-mesh is shifted to leave out the zone's centre, so states at a band's very edge aren't sampled; a negative barrier means that the Fermi level lies in the band, and its size is rough", "VASP supplied the band edges' small steps from the k-mesh to the true extrema, and the spin–orbit shift"], "electron_barrier_eV": 1.76, "hole_barrier_eV": 0.65, "hse06_band_gap_eV": 2.41, "interface_energy_J_per_m2": 0.97, "interface_energy_with_no_reservoir_J_per_m2": 1.17, "values_are": "means over the cells", "cells_without_a_result": 0, "barrier_standard_error_eV": 0.24, "barrier_standard_error_is": "from the difference between a cell's two interfaces", "chemical_potentials_against_the_elements_eV": {"Be": -0.47, "Te": -0.47, "Ni": -0.25, "Sb": -0.25}, "cells": [{"contact_face": "(0001)", "contact_strains_percent": [3.9, -6.9], "area_angstrom2": 90.6, "formula": "Be51Ni35Sb42Te52", "electron_barrier_eV": 1.76, "hole_barrier_eV": 0.65, "interface_energy_J_per_m2": 0.97, "rough_electron_barriers_at_the_semiconductors_upper_and_lower_faces_from_the_field_in_its_middle_eV": [2.0, 1.51], "k_mesh": [4, 2, 1], "largest_force_eV_per_angstrom": 0.032, "relaxation_settled": true, "thickest_mixed_layer_angstrom": 0.0, "contact_atoms": 77, "contact_atoms_over_3.6_angstrom_from_the_semiconductors": 71, "structure_from_the_learned_potential": {"lattice_angstrom": [[4.002, 5.66, 0.0], [-12.007, 5.66, 0.0], [-0.958, 1.332, 42.426]], "species": ["Sb", "Sb", "Sb", "Sb", "Sb", "Sb", "Sb", "Ni", "Ni", "Ni", "Ni", "Ni", "Ni", "Ni", "Sb", "Sb", "Sb", "Sb", "Sb", "Sb", "Sb", "Be", "Be", "Te", "Te", "Te", "Te", "Be", "Be", "Te", "Te", "Te", "Te", "Be", "Be", "Be", "Be", "Be", "Be", "Be", "Be", "Te", "Te", "Te", "Te", "Te", "Te", "Te", "Te", "Be", "Be", "Be", "Be", "Te", "Te", "Te", "Te", "Be", "Be", "Be", "Be", "Te", "Te", "Te", "Te", "Be", "Be", "Be", "Be", "Te", "Te", "Te", "Te", "Be", "Be", "Be", "Be", "Te", "Te", "Te", "Te", "Be", "Be", "Be", "Be", "Te", "Te", "Te", "Te", "Be", "Be", "Be", "Be", "Te", "Te", "Te", "Te", "Be", "Be", "Be", "Be", "Te", "Te", "Te", "Te", "Be", "Be", "Be", "Be", "Be", "Be", "Te", "Be", "Be", "Te", "Te", "Te", "Be", "Te", "Te", "Be", "Te", "Be", "Te", "Sb", "Sb", "Sb", "Sb", "Sb", "Sb", "Sb", "Ni", "Ni", "Ni", "Ni", "Ni", "Ni", "Ni", "Sb", "Sb", "Sb", "Sb", "Sb", "Sb", "Sb", "Ni", "Ni", "Ni", "Ni", "Ni", "Ni", "Ni", "Sb", "Sb", "Sb", "Sb", "Sb", "Sb", "Sb", "Ni", "Ni", "Ni", "Ni", "Ni", "Ni", "Ni", "Sb", "Sb", "Sb", "Sb", "Sb", "Sb", "Sb", "Ni", "Ni", "Ni", "Ni", "Ni", "Ni", "Ni"], "cartesian_positions_angstrom": [[1.39, 3.776, -17.463], [-4.95, 4.621, -17.48], [-11.253, 5.388, -17.415], [-1.534, 6.252, -17.46], [-7.812, 7.0, -17.383], [-4.389, 8.693, -17.382], [-2.056, 2.177, -17.404], [0.682, 5.93, -16.26], [-5.57, 6.771, -16.191], [-2.172, 8.407, -16.213], [-2.791, 4.355, -16.208], [0.191, 1.897, -16.117], [-8.462, 9.134, -16.088], [-9.138, 5.184, -16.005], [-0.586, 4.104, -15.057], [-6.88, 4.899, -14.977], [-4.006, 2.402, -14.978], [2.846, 5.69, -14.954], [-3.397, 6.523, -14.912], [-6.293, 8.79, -14.796], [-9.747, 7.404, -14.656], [-6.045, 8.748, -12.126], [-9.929, 8.436, -12.119], [0.028, 4.193, -12.018], [-7.938, 4.293, -12.024], [-3.993, 4.328, -12.028], [-8.074, 10.024, -12.013], [-2.026, 3.138, -11.496], [-5.958, 3.138, -11.487], [-6.002, 7.156, -10.15], [-9.996, 7.061, -10.081], [-1.986, 7.022, -9.96], [-2.011, 1.369, -9.955], [-7.973, 5.704, -10.016], [-4.051, 5.699, -10.0], [0.01, 5.624, -9.978], [-7.987, 11.306, -9.979], [-5.992, 8.49, -8.044], [-9.988, 8.463, -8.034], [-2.023, 2.838, -7.972], [-2.0, 8.5, -7.971], [-7.991, 4.264, -8.019], [-4.017, 4.266, -8.003], [0.006, 4.214, -7.996], [-7.998, 9.896, -7.995], [-6.004, 7.075, -6.004], [-2.001, 7.075, -6.004], [-10.006, 7.075, -6.004], [-2.001, 1.415, -6.004], [-8.005, 5.66, -6.004], [-4.002, 5.66, -6.004], [0.0, 0.0, -6.004], [0.0, 5.66, -6.004], [-8.005, 4.245, -4.002], [-4.002, 4.245, -4.002], [-8.005, 9.905, -4.002], [0.0, 4.245, -4.002], [-6.004, 8.49, -4.002], [-6.004, 2.83, -4.002], [2.001, 2.83, -4.002], [-2.001, 2.83, -4.002], [-6.004, 7.075, -2.001], [-2.001, 7.075, -2.001], [-10.006, 7.075, -2.001], [-2.001, 1.415, -2.001], [-8.005, 5.66, -2.001], [-4.002, 5.66, -2.001], [0.0, 0.0, -2.001], [0.0, 5.66, -2.001], [-8.005, 4.245, 0.0], [-4.002, 4.245, 0.0], [-8.005, 9.905, 0.0], [0.0, 4.245, 0.0], [-6.004, 8.49, 0.0], [-6.004, 2.83, 0.0], [2.001, 2.83, 0.0], [-2.001, 2.83, 0.0], [-6.004, 7.075, 2.001], [-2.001, 7.075, 2.001], [-10.006, 7.075, 2.001], [-2.001, 1.415, 2.001], [-8.005, 5.66, 2.001], [-4.002, 5.66, 2.001], [0.0, 0.0, 2.001], [0.0, 5.66, 2.001], [-8.005, 4.245, 4.002], [-4.002, 4.245, 4.002], [-8.005, 9.905, 4.002], [0.0, 4.245, 4.002], [-6.004, 8.49, 4.002], [-6.004, 2.83, 4.002], [2.001, 2.83, 4.002], [-2.001, 2.83, 4.002], [-6.004, 7.075, 6.004], [-2.001, 7.075, 6.004], [-10.006, 7.075, 6.004], [-2.001, 1.415, 6.004], [-8.005, 5.66, 6.004], [-4.002, 5.66, 6.004], [0.0, 0.0, 6.004], [0.0, 5.66, 6.004], [-8.01, 4.222, 7.986], [-7.995, 9.948, 7.991], [-4.011, 4.206, 8.011], [-0.006, 4.266, 8.031], [-6.025, 8.506, 7.961], [-10.002, 8.545, 7.995], [-2.005, 8.441, 8.054], [-1.994, 2.782, 8.057], [-8.064, 5.711, 9.909], [-0.051, 0.177, 9.909], [-6.013, 7.007, 9.934], [-3.993, 5.586, 10.02], [0.12, 5.687, 10.078], [-9.979, 7.176, 10.042], [-2.013, 6.987, 10.093], [-2.007, 1.538, 10.118], [-6.072, 8.84, 11.381], [-8.073, 4.275, 11.892], [-7.922, 10.138, 11.917], [-9.838, 8.717, 11.979], [0.017, 4.133, 12.027], [-2.171, 8.422, 12.045], [-4.307, 4.275, 12.102], [-2.455, 7.574, 14.505], [-8.95, 8.278, 14.536], [-5.878, 5.893, 14.54], [-0.236, 1.092, 14.594], [0.389, 5.156, 14.674], [-3.044, 3.578, 14.704], [-5.345, 9.975, 14.718], [-6.725, 8.08, 15.78], [-0.347, 7.329, 15.834], [2.571, 4.806, 15.856], [-3.729, 5.745, 15.867], [-7.132, 4.025, 15.858], [-0.86, 3.297, 15.913], [-10.102, 6.441, 15.905], [-4.481, 7.849, 17.095], [-2.113, 1.361, 17.106], [-7.853, 6.188, 17.108], [1.303, 2.944, 17.161], [-4.981, 3.815, 17.157], [-7.298, 10.231, 17.18], [-1.572, 5.44, 17.216], [-6.61, 8.084, 18.466], [-7.177, 4.042, 18.461], [2.546, 4.866, 18.472], [-10.009, 6.465, 18.487], [-0.275, 7.306, 18.47], [-0.876, 3.245, 18.486], [-3.747, 5.697, 18.481], [-5.92, 5.946, 19.759], [-2.472, 7.567, 19.756], [-8.774, 8.362, 19.779], [-5.34, 9.97, 19.77], [0.387, 5.133, 19.778], [-0.19, 1.086, 19.768], [-3.044, 3.524, 19.779], [-6.603, 8.097, 21.07], [-7.163, 4.062, 21.052], [2.562, 4.856, 21.073], [-10.034, 6.471, 21.074], [-0.309, 7.281, 21.063], [-0.866, 3.244, 21.074], [-3.737, 5.678, 21.06], [-4.43, 7.834, 22.352], [-4.996, 3.782, 22.353], [-7.273, 10.256, 22.375], [-7.867, 6.22, 22.365], [-2.124, 1.348, 22.362], [1.307, 2.965, 22.379], [-1.56, 5.391, 22.368], [-6.608, 8.116, 23.651], [-7.191, 4.065, 23.626], [2.584, 4.843, 23.678], [-10.025, 6.486, 23.704], [-0.295, 7.288, 23.628], [-0.863, 3.218, 23.671], [-3.738, 5.664, 23.633]]}, "structure_relaxed_in_r2scan": {"lattice_angstrom": [[4.002, 5.66, 0.0], [-12.007, 5.66, 0.0], [-1.031, 1.334, 43.051]], "species": ["Sb", "Sb", "Sb", "Sb", "Sb", "Sb", "Sb", "Ni", "Ni", "Ni", "Ni", "Ni", "Ni", "Ni", "Sb", "Sb", "Sb", "Sb", "Sb", "Sb", "Sb", "Be", "Be", "Te", "Te", "Te", "Te", "Be", "Be", "Te", "Te", "Te", "Te", "Be", "Be", "Be", "Be", "Be", "Be", "Be", "Be", "Te", "Te", "Te", "Te", "Te", "Te", "Te", "Te", "Be", "Be", "Be", "Be", "Te", "Te", "Te", "Te", "Be", "Be", "Be", "Be", "Te", "Te", "Te", "Te", "Be", "Be", "Be", "Be", "Te", "Te", "Te", "Te", "Be", "Be", "Be", "Be", "Te", "Te", "Te", "Te", "Be", "Be", "Be", "Be", "Te", "Te", "Te", "Te", "Be", "Be", "Be", "Be", "Te", "Te", "Te", "Te", "Be", "Be", "Be", "Be", "Te", "Te", "Te", "Te", "Be", "Be", "Be", "Be", "Be", "Be", "Te", "Be", "Be", "Te", "Te", "Te", "Be", "Te", "Te", "Be", "Te", "Be", "Te", "Sb", "Sb", "Sb", "Sb", "Sb", "Sb", "Sb", "Ni", "Ni", "Ni", "Ni", "Ni", "Ni", "Ni", "Sb", "Sb", "Sb", "Sb", "Sb", "Sb", "Sb", "Ni", "Ni", "Ni", "Ni", "Ni", "Ni", "Ni", "Sb", "Sb", "Sb", "Sb", "Sb", "Sb", "Sb", "Ni", "Ni", "Ni", "Ni", "Ni", "Ni", "Ni", "Sb", "Sb", "Sb", "Sb", "Sb", "Sb", "Sb", "Ni", "Ni", "Ni", "Ni", "Ni", "Ni", "Ni"], "cartesian_positions_angstrom": [[1.35, 3.807, -17.988], [-4.956, 4.63, -18.01], [-11.233, 5.422, -17.954], [-1.526, 6.232, -17.978], [-7.792, 7.046, -17.916], [-4.369, 8.681, -17.959], [-2.078, 2.189, -17.959], [0.684, 5.957, -16.804], [-5.552, 6.778, -16.776], [-2.146, 8.393, -16.788], [-2.781, 4.342, -16.778], [0.152, 1.915, -16.767], [-8.467, 9.193, -16.736], [-9.04, 5.159, -16.717], [-0.596, 4.085, -15.518], [-6.819, 4.892, -15.481], [-4.005, 2.43, -15.452], [2.837, 5.708, -15.462], [-3.398, 6.508, -15.437], [-6.288, 8.904, -15.43], [-9.726, 7.317, -15.378], [-6.015, 8.825, -11.519], [-9.995, 8.823, -11.533], [0.013, 4.34, -12.031], [-8.017, 4.31, -12.064], [-4.013, 4.34, -12.085], [-8.002, 9.985, -12.066], [-2.009, 3.208, -11.497], [-6.005, 3.189, -11.497], [-6.006, 7.046, -9.965], [-10.005, 7.049, -9.969], [-2.003, 7.055, -9.96], [-1.997, 1.406, -9.963], [-8.009, 5.641, -10.006], [-4.005, 5.648, -10.013], [0.007, 5.662, -9.979], [-8.007, 11.308, -10.011], [-6.009, 8.491, -7.975], [-10.004, 8.49, -7.976], [-2.002, 2.839, -7.968], [-2.004, 8.495, -7.97], [-8.007, 4.244, -7.994], [-4.003, 4.251, -7.997], [0.005, 4.248, -7.986], [-8.006, 9.909, -7.997], [-6.004, 7.075, -6.004], [-2.001, 7.075, -6.004], [-10.006, 7.075, -6.004], [-2.001, 1.415, -6.004], [-8.005, 5.66, -6.004], [-4.002, 5.66, -6.004], [0.0, 0.0, -6.004], [0.0, 5.66, -6.004], [-8.005, 4.245, -4.002], [-4.002, 4.245, -4.002], [-8.005, 9.905, -4.002], [0.0, 4.245, -4.002], [-6.004, 8.49, -4.002], [-6.004, 2.83, -4.002], [2.001, 2.83, -4.002], [-2.001, 2.83, -4.002], [-6.004, 7.075, -2.001], [-2.001, 7.075, -2.001], [-10.006, 7.075, -2.001], [-2.001, 1.415, -2.001], [-8.005, 5.66, -2.001], [-4.002, 5.66, -2.001], [0.0, 0.0, -2.001], [0.0, 5.66, -2.001], [-8.005, 4.245, 0.0], [-4.002, 4.245, 0.0], [-8.005, 9.905, 0.0], [0.0, 4.245, 0.0], [-6.004, 8.49, 0.0], [-6.004, 2.83, 0.0], [2.001, 2.83, 0.0], [-2.001, 2.83, 0.0], [-6.004, 7.075, 2.001], [-2.001, 7.075, 2.001], [-10.006, 7.075, 2.001], [-2.001, 1.415, 2.001], [-8.005, 5.66, 2.001], [-4.002, 5.66, 2.001], [0.0, 0.0, 2.001], [0.0, 5.66, 2.001], [-8.005, 4.245, 4.002], [-4.002, 4.245, 4.002], [-8.005, 9.905, 4.002], [0.0, 4.245, 4.002], [-6.004, 8.49, 4.002], [-6.004, 2.83, 4.002], [2.001, 2.83, 4.002], [-2.001, 2.83, 4.002], [-6.004, 7.075, 6.004], [-2.001, 7.075, 6.004], [-10.006, 7.075, 6.004], [-2.001, 1.415, 6.004], [-8.005, 5.66, 6.004], [-4.002, 5.66, 6.004], [0.0, 0.0, 6.004], [0.0, 5.66, 6.004], [-7.985, 4.223, 7.97], [-7.97, 9.93, 7.974], [-3.991, 4.201, 8.012], [0.013, 4.263, 8.024], [-5.994, 8.502, 7.958], [-9.985, 8.542, 7.984], [-1.99, 8.44, 8.051], [-1.971, 2.788, 8.044], [-8.011, 5.703, 9.89], [0.001, 0.136, 9.885], [-5.966, 7.0, 9.92], [-3.959, 5.59, 10.016], [0.143, 5.696, 10.055], [-9.947, 7.15, 9.998], [-1.988, 6.982, 10.079], [-1.948, 1.501, 10.068], [-5.996, 8.82, 11.376], [-8.017, 4.301, 11.869], [-7.866, 10.103, 11.896], [-9.798, 8.724, 11.878], [0.057, 4.121, 11.993], [-2.156, 8.441, 12.024], [-4.159, 4.087, 12.011], [-2.493, 7.624, 14.522], [-8.964, 8.264, 14.574], [-5.947, 5.96, 14.588], [-0.25, 1.109, 14.626], [0.397, 5.147, 14.661], [-3.091, 3.624, 14.69], [-5.41, 9.989, 14.744], [-6.776, 8.097, 15.902], [-0.354, 7.344, 15.833], [2.55, 4.808, 15.897], [-3.76, 5.768, 15.898], [-7.177, 4.061, 15.912], [-0.892, 3.327, 15.92], [-10.148, 6.455, 15.99], [-4.516, 7.872, 17.121], [-2.123, 1.382, 17.139], [-7.898, 6.198, 17.16], [1.263, 2.959, 17.203], [-5.011, 3.837, 17.173], [-7.326, 10.238, 17.255], [-1.591, 5.464, 17.22], [-6.648, 8.07, 18.542], [-7.233, 4.039, 18.506], [2.488, 4.89, 18.515], [-10.064, 6.469, 18.566], [-0.319, 7.317, 18.479], [-0.939, 3.258, 18.523], [-3.787, 5.714, 18.502], [-5.964, 5.942, 19.78], [-2.522, 7.572, 19.766], [-8.833, 8.374, 19.806], [-5.392, 9.974, 19.811], [0.323, 5.157, 19.791], [-0.254, 1.109, 19.79], [-3.105, 3.541, 19.79], [-6.651, 8.114, 21.121], [-7.199, 4.074, 21.102], [2.507, 4.876, 21.118], [-10.088, 6.488, 21.132], [-0.358, 7.31, 21.103], [-0.909, 3.268, 21.115], [-3.784, 5.69, 21.105], [-4.463, 7.847, 22.42], [-5.032, 3.804, 22.439], [-7.319, 10.281, 22.456], [-7.894, 6.232, 22.429], [-2.172, 1.381, 22.426], [1.261, 2.997, 22.459], [-1.603, 5.427, 22.428], [-6.655, 8.134, 23.677], [-7.233, 4.075, 23.67], [2.51, 4.892, 23.7], [-10.064, 6.518, 23.708], [-0.359, 7.313, 23.665], [-0.944, 3.27, 23.679], [-3.786, 5.692, 23.675]]}}], "notes_on_the_results": {"notes": ["the search could add or remove atoms at the chemical potentials given, as if from a reservoir, and the interface energy includes what that gained; had the two crystals been their only source, with pure elements left over, the same cells would give 1.17 J/m², or less if those elements reacted in turn"]}, "run_times": ["structure search with the learned potential PET-MAD (180 atoms): 701 s on 16 vCPUs (AMD EPYC).", "r²SCAN relaxation in our DFT code (180 atoms): 1,580 s on 16 vCPUs (Intel Xeon).", "r²SCAN single point in our DFT code (180 atoms): 244 s on 60 vCPUs (AMD EPYC)."]}